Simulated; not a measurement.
{"formula": "KTbGeS4", "space_group": "P2_1", "property": "lattice thermal conductivity", "of": {"temperature_K": 600}, "method": {"name": "the phonons' Boltzmann equation with three-phonon, four-phonon and isotope scattering, and wave-like tunnelling between branches, on forces from r²SCAN+rVV10", "program": "Our DFT code, phono3py 4.13 and FourPhonon 1.3, with our own scripts for the force constants", "known_error": "In our test of r²SCAN near 300 K on 7 crystals with such strongly damped phonons, it was typically a factor of 1.4 from the measured value, and mostly too low."}, "notes": ["The conductivity is a mean over directions, for the perfect lattice as it is at 0 K, whether or not that survives to this temperature.", "The force constants were fitted to the forces in 142 randomly displaced supercells, with Born charges found by perturbation theory in our DFT code with r²SCAN.", "The strongest bonds set the cubic forces' share, which says little of a loosely held atom.", "The carriers' medians are weighted by the heat that each mode carries, and that of the free path needn't be the product of the other two. These medians follow whichever modes still carry the heat, so more scattering can raise them.", "The carriers' speed along a direction is only its part that way, and the figures that name no direction are of the mean.", "Branches are counted from the lowest at each wavevector.", "The phonons' mesh has 567 wavevectors, and a listed mode's share of the heat is that of all its equivalent wavevectors together. The modes nearest Γ also stand for the longer waves that the mesh misses, so their shares, and those of the lowest frequencies, depend on the mesh. The four-phonon rates are sampled at random, so the lifetime and share of a mode that is scattered mostly that way can be far off.", "Tunnelling between branches is in the conductivity, and is left out of the shares of the heat and of the medians.", "The 4f levels of Tb, which scatter phonons and hold heat in a real crystal, are left out.", "Wavevectors q are in the reciprocal axes of the conventional cell.", "Our tests of these vibrations against measurement had no crystal with a partly filled 4f shell in the core.", "The remaining notes are on the crystal's structure and ground state.", "Tb is calculated as trivalent, with its 4f electrons held in the core, so their moment and levels are left out. Its PAW file is pslibrary's, regenerated with an added f projector that was set by agreement with VASP.", "The gap in r²SCAN+rVV10 is usually too narrow, but the 4f levels that are left out, above all Pr's and Tb's, can really lie inside a wide gap, and make the real one narrower still."], "caution": "Some of these results are doubtful; see the notes after them.", "structure": {"cell": {"a": 6.466, "b": 6.64, "c": 8.518, "beta": 107.81}, "sites": [["K", "2a", 0.2389, 0, 0.4374], ["Tb", "2a", 0.2707, 0.0145, 0.9478], ["Ge", "2a", 0.2782, 0.4805, 0.1781], ["S", "2a", 0.0682, 0.4172, 0.9247], ["S", "2a", 0.0769, 0.478, 0.3415], ["S", "2a", 0.4714, 0.7413, 0.7767], ["S", "2a", 0.4854, 0.7517, 0.2067]], "relaxed_in": "r²SCAN+rVV10", "starting_structure": "a measured one from the Crystallography Open Database"}, "values": {"conductivity_W_per_m_K": 0.65, "conductivity_by_axis_W_per_m_K": {"a": 0.87, "b": 0.72, "c": 0.42}, "principal_conductivities_W_per_m_K": [0.36, 0.72, 0.87], "isotopically_pure_conductivity_W_per_m_K": 0.65, "conductivity_in_100_nm_grains_W_per_m_K": 0.58, "conductivity_by_axis_within_one_100_nm_grain_W_per_m_K": {"a": 0.75, "b": 0.65, "c": 0.37}, "frequency_below_which_heat_is_carried_in_100_nm_grains_cm-1": {"50%": 35, "90%": 132}, "percent_of_heat_by_the_lowest_three_branches_in_100_nm_grains": 80, "lattice_thermal_diffusivity_mm2_per_s": 0.4, "isochoric_heat_capacity_MJ_per_m3_K": 1.63, "heat_carriers": {"median_free_path_nm": 8.8, "median_speed_km_per_s": 2.1, "median_lifetime_ps": 3.9, "percent_of_heat_capacity_that_carries_half_the_heat": 0.6}, "heat_carriers_along_the_best_direction": {"median_speed_km_per_s": 1.8, "median_lifetime_ps": 3.9, "percent_of_heat_capacity_that_carries_half_the_heat": 0.29}, "heat_carriers_along_the_worst_direction": {"median_speed_km_per_s": 1.2, "median_lifetime_ps": 5.4, "percent_of_heat_capacity_that_carries_half_the_heat": 0.22}, "frequency_below_which_heat_is_carried_cm-1": {"50%": 32, "90%": 100}, "percent_of_heat_by_frequency_cm-1": {"0 to 25": 29, "25 to 50": 45, "50 to 75": 12, "75 to 100": 3, "100 to 125": 1, "125 to 150": 1, "150 to 175": 2, "175 to 200": 1, "200 to 225": 1, "over 225": 5}, "percent_of_heat_by_branch": {"1": 23, "2": 29, "3": 31, "4": 3, "5": 1, "6": 1, "7 to 42": 13}, "modes_that_carry_the_most_heat": [{"branch": 3, "at": "q = (1/9, 0, 0)", "equivalent_wavevectors": 2, "frequency_cm-1": 26, "speed_km_per_s": 4.5, "lifetime_ps": 19, "percent_of_heat": 6.4}, {"branch": 3, "at": "q = (0, 1/9, 0)", "equivalent_wavevectors": 2, "frequency_cm-1": 24, "speed_km_per_s": 4.1, "lifetime_ps": 10, "percent_of_heat": 2.8}, {"branch": 3, "at": "q = (1/9, 1/9, 0)", "equivalent_wavevectors": 4, "frequency_cm-1": 32, "speed_km_per_s": 3.9, "lifetime_ps": 6.1, "percent_of_heat": 2.6}, {"branch": 2, "at": "q = (1/9, 1/9, 0)", "equivalent_wavevectors": 4, "frequency_cm-1": 22, "speed_km_per_s": 2.7, "lifetime_ps": 13, "percent_of_heat": 2.6}, {"branch": 2, "at": "q = (0, 1/9, 0)", "equivalent_wavevectors": 2, "frequency_cm-1": 12, "speed_km_per_s": 2.2, "lifetime_ps": 23, "percent_of_heat": 1.8}, {"branch": 3, "at": "q = (0, 1/9, 1/7)", "equivalent_wavevectors": 4, "frequency_cm-1": 27, "speed_km_per_s": 3.5, "lifetime_ps": 4.9, "percent_of_heat": 1.6}, {"branch": 3, "at": "q = (1/9, 1/9, −1/7)", "equivalent_wavevectors": 4, "frequency_cm-1": 35, "speed_km_per_s": 3.9, "lifetime_ps": 3.9, "percent_of_heat": 1.6}, {"branch": 2, "at": "q = (1/9, 1/9, −1/7)", "equivalent_wavevectors": 4, "frequency_cm-1": 24, "speed_km_per_s": 2.7, "lifetime_ps": 7.4, "percent_of_heat": 1.6}], "heat_capacity_weighted_anharmonic_linewidth_percent_of_frequency": 6.9, "cubic_forces_at_classical_thermal_displacements_percent_of_harmonic": 26, "four_phonon_percent_of_heat_carrying_phonons_scattering": 18, "tunnelling_percent_of_conductivity": 28}, "ground_state": {"method": "r²SCAN+rVV10", "program": "our DFT code", "energy_above_hull_meV_per_atom": 0, "magnetic_order_without_4f_moments": "none"}, "notes_on_the_results": {"notes": ["The direction of the lowest principal value lies 2° from the normal to a and b.", "The conductivity would be 18% higher without four-phonon scattering, and unchanged in the relaxation-time approximation.", "Our own correction for the longest sound waves, which phono3py's mesh samples poorly, gives 11% of the conductivity.", "The grains' walls are taken to scatter every phonon. The conductivity in grains includes 0.18 W/(m K) of tunnelling, which was calculated again with the walls' scattering added to the modes' widths. The values by axis within one grain include tunnelling.", "Tunnelling isn't calculated again for the mean values without four-phonon scattering and with one isotope of each element, but is held at 0.18 W/(m K).", "By the fitted force constants, the lowest optical mode at Γ is 73 cm⁻¹, with 78% of its kinetic energy on K and 13% on Tb; and the lowest mode of the waves that double the cell, at q = (0, 0, 1/2), is 24 cm⁻¹, moving the atoms mostly along b, with 46% of its kinetic energy on Tb, 33% on S and 19% on Ge. Under 40 cm⁻¹ the fit can be off by tens of cm⁻¹, and can hide a weak instability. A mode can be low because its atoms are heavy, so these shares needn't show which atom is held most loosely.", "At 600 K its phonons are strongly damped. Heat then also shifts their frequencies, which is left out, and can change the value by a third or more.", "A separate calculation of its harmonic spectrum, by frozen waves, found no imaginary mode at its own wavevectors."]}, "run_times": {"this_property": ["Drawing of randomly displaced supercells: 2 s on 4 vCPUs (AMD EPYC).", "Our DFT code, r²SCAN+rVV10 single point, 146 runs: from 8 s (42 atoms, 6 k-points) to 30 s (70 atoms, 12 k-points) on 16 vCPUs (AMD EPYC), summing to 35 min.", "Our DFT code, r²SCAN DFPT permittivity and Born charges with their ground state (14 atoms, 48 k-points, 192-point k-mesh for the field's response in a reduced basis, 640-point k-mesh for the sum of the electric susceptibility): 2.8 min on 16 vCPUs (AMD EPYC).", "phono3py and FourPhonon, phonon Boltzmann transport with three-phonon scattering and randomly sampled four-phonon processes, after a fit of force constants to given forces (14 atoms, 567 three-phonon q-points): 6.7 min on 16 vCPUs (Intel Xeon).", "Together these used 12 vCPU-hours."]}}